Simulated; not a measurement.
{"formula": "Th3Si2", "space_group": "P4/mbm", "property": "relaxed structure and ground state", "method": {"name": "rev-vdW-DF2", "program": "VASP 6.6.1", "in_general": "The crystal is relaxed with density functional theory in VASP, a plane-wave PAW code, using rev-vdW-DF2, a nonlocal van der Waals functional, with spin. DFT starts from a learned potential's guess (PET-MAD or PET-OMat) where that lies near the starting structure, and from the starting structure too where the guess goes far. A few collinear magnetic orders are tried wherever a moment survives, and the relaxation keeps the starting symmetry unless such an order lowers it. All this is at 0 K, for perfectly ordered crystals, without zero-point energy, spin–orbit coupling or a Hubbard U. VASP gives the energies, forces and stresses, and our own optimiser moves the atoms and the cell, with the stress corrected for the finite cutoff."}, "notes": ["Thorium has no stable isotope, so this crystal is radioactive."], "structure": {"cell": {"a": 7.825, "c": 4.138}, "sites": [["Th", "2a", 0, 0, 0], ["Th", "4h", 0.1807, 0.6807, 0.5], ["Si", "4g", 0.3866, 0.8866, 0]], "relaxed_in": "rev-vdW-DF2", "starting_structure": "a calculated one from the Materials Project", "before_relaxation": {"space_group": "P4/mbm", "cell": {"a": 7.867, "c": 4.156}, "sites": [["Th", "2a", 0, 0, 0], ["Th", "4h", 0.1811, 0.6811, 0.5], ["Si", "4g", 0.3875, 0.8875, 0]]}}, "values": {"volume_Å3_per_atom": 25.34, "density_g_per_cm3": 9.86, "formation_energy_eV_per_atom": -0.663, "band_gap_eV": 0.0, "magnetic_order": "none"}, "notes_on_the_results": {"notes": ["Relaxed Th₃Si₂: space group P4/mbm, 10 atoms in the primitive cell, 25.34 Å³ per atom, 9.86 g/cm³", "Neighbours: Th1 has 4 Si at 3.15 Å and 8 Th at 3.54 Å. Th2 has 6 Si (2 at 3.08 and 4 at 3.14 Å) and 11 Th (4 at 3.54 and 7 at 4.00 to 4.14 Å). Si has 1 Si at 2.51 Å and 8 Th (2 at 3.08, 4 at 3.14 and 2 at 3.15 Å).", "Formation energy: −0.663 eV per atom, from fcc Th (space group Fm-3m) and Si (space group Fd-3m).", "Magnetism: no moments. No lower state came from starting with parallel spins.", "Band gap (rev-vdW-DF2): none, so it is a metal. The density of states at the Fermi level, averaged over about 0.1 eV, is 0.89 per eV per atom."]}, "run_times": {"this_calculation": ["The learned potential PET-MAD, first guess at the structure, which DFT may not use (10 atoms): 13 s on 4 vCPUs (AMD EPYC).", "VASP, rev-vdW-DF2 single point, 4 runs (10 atoms): from 69 s (90 k-points, light settings) to 2.5 min (180 k-points) on 16 vCPUs, summing to 7.3 min.", "The learned potential PET-OMat, finite-difference Hessian to precondition DFT's relaxation (10 atoms): 9 s on 4 vCPUs (Intel Xeon).", "VASP, rev-vdW-DF2 relaxation (10 atoms, 80 k-points, 4 steps): 11 min on 16 vCPUs (AMD EPYC).", "VASP, rev-vdW-DF2 single point with band energies (10 atoms, 180 k-points, bands at 72 k-points): 5.9 min on 16 vCPUs (AMD EPYC).", "Together these used 6.4 vCPU-hours."]}}